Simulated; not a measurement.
{"formula": "Zr2BiP", "space_group": "P6_3/mmc", "property": "orbital make-up of the electronic states", "method": {"name": "r²SCAN, with Löwdin's projections of the states", "program": "our DFT code", "known_error": "In our tests on 61 crystals, our DFT code and VASP agreed within 0.05 eV on a centre and 1 point on a share nine times in ten, but another choice of orbitals often changes a share by 10 to 60% of itself, and typically moves a centre by 0.1 eV, or by 0.3 for an early metal's d and 0.7 for a metal's p."}, "notes": ["Our DFT code projects the states on free atoms' orbitals, made orthogonal by Löwdin's method, and our own script averages over energy, so counts and shares are approximate.", "A shell's centre is the mean energy of the middle 80% of its filled states, over all its element's atoms, and its marks are the means around their 10% and 90% points. Its count includes its share of the bonds, so a formally empty shell has one too.", "Energies are from the Fermi level, and states are counted down to −17 eV. A shell may have gaps between its marks, so its centre is a mean and needn't be a level. Weight in a distant band can pull a mark far out, and the centre too.", "Densities of states are of both spins, and are converged to about 5%, except beside narrow peaks and in dips. Those at the Fermi level are averaged over about 0.1 eV, so beside a steep edge they take in its tail.", "The rest of the states lies in shells that aren't named, such as most elements' outer s, or in no orbital, as between the atoms. Most metals' empty p shells aren't projected on, so their neighbours' counts and shares take in part of that weight.", "These states are calculated without spin–orbit coupling, which would split Bi 6p."], "structure": {"cell": {"a": 3.869, "c": 13.579}, "sites": [["Zr", "4f", "1/3", "2/3", 0.5988], ["Bi", "2c", "1/3", "2/3", 0.25], ["P", "2a", 0, 0, 0]], "relaxed_in": "r²SCAN", "starting_structure": "a calculated one from the Alexandria database"}, "values": {"filled_shells": {"Zr 4d": {"electrons_per_atom": 3.2, "centre_eV": -2.53, "lower_mark_eV": null, "upper_mark_eV": -0.4}, "Bi 6s": {"electrons_per_atom": 1.6, "centre_eV": -11.07, "lower_mark_eV": -11.9, "upper_mark_eV": -9.6}, "Bi 6p": {"electrons_per_atom": 3.6, "centre_eV": -2.66, "lower_mark_eV": -4.6, "upper_mark_eV": -0.8}, "P 3p": {"electrons_per_atom": 3.7, "centre_eV": -4.05, "lower_mark_eV": -5.2, "upper_mark_eV": -2.8}}, "states_at_the_fermi_level_per_eV_per_atom": 0.26, "mean_states_per_eV_per_atom_in_ranges_from_the_fermi_level": {"−1.5 to 0 eV": 0.52, "−0.3 to 0 eV": 0.34, "0 to 0.3 eV": 0.22, "0 to 1.5 eV": 0.41}, "shares_at_the_fermi_level_percent": {"Zr 4d": 87, "Bi 6p": 5, "P 3p": 2, "Bi 6s": 1, "the rest": 5}, "states_at_the_fermi_level_per_eV_per_atom_of_its_element": {"Zr 4d": 0.45, "Bi 6s": 0.007, "Bi 6p": 0.052, "P 3p": 0.021}}, "ground_state": {"method": "r²SCAN", "program": "our DFT code", "energy_above_hull_meV_per_atom": 0, "magnetic_order": "none"}, "notes_on_the_results": {"notes": ["Part of Zr 4d lies far down, among the s bands, which pull its lower mark down to −7.2 eV, so that isn't given as a value.", "Within 1.5 eV of the Fermi level the density of states, per eV and atom and averaged over about 0.1 eV, is highest (0.90) at −0.60 eV. It stays above half of that from −1.08 to −0.28 eV. Within 1.5 eV of the Fermi level it is lowest (0.21) at +0.10 eV."]}, "run_times": {"this_property": ["Our DFT code, r²SCAN single point with density of states (8 atoms, 363 k-points, 2,000-point k-mesh for the density of states): 31 s on 4 vCPUs (AMD EPYC)."]}}